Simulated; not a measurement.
{"formula": "C13H12MnN8", "space_group": "P-1", "property": "effective masses", "method": {"name": "r²SCAN+rVV10 without spin–orbit coupling or phonons, as the bare bands' conductivity masses, averaged over each edge's carriers at 300 K", "program": "The DFT code and BoltzTraP2 26.3.1", "known_error": "We have no test on magnets or on bands as narrow as its electrons' and holes', whose masses depend strongly on the functional, and whose real carriers often hop as small polarons."}, "notes": ["A carrier's mass is the harmonic mean over directions.", "The distance to the next band is the least at one k-point, among the states within 0.1 eV of the edge.", "The moments are held in their order, which a real crystal may have lost at 300 K. Another order, even of nearly the same energy, can halve or double a heavy mass.", "Values are capped at 50 mₑ. A heavier mass is only rough, and the interpolation's noise can make it far too light.", "The remaining notes are on the crystal's structure and ground state.", "r²SCAN makes azides too stable beside N₂. So an azide can seem stable though the real one would release energy by giving off N₂.", "Without a U, the gap in r²SCAN+rVV10 of a compound with moments on an open d shell can be several times too narrow.", "r²SCAN+rVV10 can choose the wrong magnetic order, or give one to a crystal that really has none."], "caution": "Some of these results are doubtful; see the notes after them.", "values": {"electron_mass_mₑ": 22, "electron_masses_by_direction_mₑ": {"at 17° from [111]": 11, "at 21° from [11−1]": 24, "at 14° from [1−10]": "over 50"}, "electron_density_of_states_mass_mₑ": 9.1, "effective_density_of_conduction_states_at_300_K_per_cm3": 6.8e+20, "distance_to_the_next_conduction_band_of_its_spin_eV": 0.05, "hole_mass_mₑ": "over 50", "hole_masses_by_direction_mₑ": {"along [110]": "over 50", "at 22° from [10−1]": "over 50", "at 20° from [1−11]": "over 50"}, "hole_density_of_states_mass_mₑ": 14, "effective_density_of_valence_states_at_300_K_per_cm3": 1.3e+21, "distance_to_the_next_valence_band_of_its_spin_eV": 0.25}, "structure": {"cell": {"a": 7.169, "b": 9.888, "c": 10.037, "alpha": 99.16, "beta": 89.65, "gamma": 104.86}, "sites": [["Mn", "2i", 0.2184, 0.1215, 0.4778], ["C", "2i", -0.0653, 0.6551, 0.8633], ["C", "2i", 0.045, 0.2454, 0.2247], ["C", "2i", 0.0705, 0.8921, 0.8145], ["C", "2i", 0.0325, 0.6953, 0.9879], ["C", "2i", 0.1758, 0.4064, 0.4157], ["C", "2i", 0.175, 0.9309, 0.9373], ["C", "2i", 0.153, 0.8313, 0.0242], ["C", "2i", 0.2683, 0.4452, 0.5494], ["C", "2i", 0.3071, 0.0766, 0.9748], ["C", "2i", 0.2979, 0.5832, 0.6184], ["C", "2i", 0.3965, 0.374, 0.7274], ["C", "2i", 0.3758, 0.615, 0.7493], ["C", "2i", 0.4251, 0.5084, 0.8044], ["N", "2i", 0.0525, 0.8984, 0.4145], ["N", "2i", 0.1117, 0.8004, 0.3633], ["N", "2i", 0.136, 0.2774, 0.354], ["N", "2i", 0.1671, 0.705, 0.3138], ["N", "2i", 0.3187, 0.3421, 0.6026], ["N", "2i", 0.3791, 0.063, 0.6303], ["N", "2i", 0.4271, 0.0862, 0.33], ["N", "2i", 0.4755, 0.9881, 0.6481], ["H", "2i", 0.1581, 0.451, 0.1647], ["H", "2i", 0.0813, 0.9684, 0.7465], ["H", "2i", 0.0144, 0.6213, 0.0589], ["H", "2i", 0.1385, 0.4911, 0.3728], ["H", "2i", 0.2395, 0.1568, 0.9495], ["H", "2i", 0.2276, 0.8614, 0.1223], ["H", "2i", 0.2601, 0.663, 0.5693], ["H", "2i", 0.3454, 0.0993, 0.0825], ["H", "2i", 0.4404, 0.0856, 0.9193], ["H", "2i", 0.5118, 0.4706, 0.0943], ["H", "2i", 0.4369, 0.2885, 0.7655], ["H", "2i", 0.3983, 0.7211, 0.8056]], "relaxed_in": "r²SCAN+rVV10", "starting_structure": "a measured one from the Crystallography Open Database"}, "ground_state": {"method": "r²SCAN+rVV10", "program": "dft", "energy_above_hull_meV_per_atom": 265, "magnetic_order": "antiferromagnetic"}, "notes_on_the_results": {"notes": ["Electrons: 11.3 mₑ at 17° from [111], 24.0 at 21° from [11−1] and 120 at 14° from [1−10], with a harmonic mean of 21.7. Their density-of-states mass, with all bands and valleys, is 9.06 mₑ. At the edge's own wavevector, the next band of its spin lies 0.10 eV higher. Among the states within 0.1 eV of the edge, that vertical distance falls to about 0.05 eV.", "Holes: 650 mₑ along [110], 2000 at 22° from [10−1] and 24000 at 20° from [1−11], with a harmonic mean of 1400. Their density-of-states mass, with all bands and valleys, is 14.0 mₑ. At the edge's own wavevector, the next band of its spin lies 0.25 eV lower. Among the states within 0.1 eV of the edge, that vertical distance is no smaller.", "The gap of these bands, 0.82 eV, is well under HSE06's, 1.94, so their edges may be other states than the real ones, or have other shapes.", "The magnetic cell is twice as large as the crystal's primitive cell. That folds the bands, so the next band can be the same one, brought from another wavevector.", "The remaining notes are on the crystal's structure and ground state.", "The crystal's relaxation moved far from the starting structure.", "Its volume ends 8% smaller than in the measured structure from which it began. The calculation leaves out thermal and zero-point expansion."]}, "run_times": {"this_property": ["r²SCAN+rVV10 single point with band energies, 5 runs (136 atoms, 36 k-points, spin-polarised): from 95 s (bands at 1 k-point) to 14 min (bands at 320 k-points) on 16 vCPUs (AMD EPYC), summing to 36 min.", "BoltzTraP2, band interpolation and Boltzmann transport (136 atoms, 14 bands, 113 irreducible k-points): 4 s on 4 vCPUs (AMD EPYC).", "Together these used 9.7 vCPU-hours."]}}